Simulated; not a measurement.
{"series": "The ions of TiClX3, in the gas", "what_changes": "the ligand X", "about": "These values are gathered from the members' own records, and the series may have further members that aren't given here. A pair of members is compared in the methods that have both. The methods disagree on it if two put it in opposite orders, each by more than any stated margin, and it's otherwise too close to tell if one is within that margin. Signs are counted likewise. A percentage is null where the mean size is within the margin. Agreement between methods doesn't show that they're right.", "quantities": [{"quantity": "the vertical ionisation energy, in eV", "methods_and_checks": ["Single points in PySCF, in a triple-zeta basis with diffuse functions (quadruple zeta for CCSD(T)), on ωB97X-D3(BJ) structures, with a shared spin–orbit shift and, unless the value is vertical, zero-point energy. A member may never have been made. The check that follows covers only the members that are marked as within it. On 24 measured vertical ionisation energies of transition metals' compounds (d⁰ and d¹⁰ halides and oxides, metallocenes and two carbonyls), ωB97M-V is off by a mean of 0.22 eV (2.3%), which passes the limit of 5% that was set beforehand, as do its trends."], "members": [{"member": "TiH3Cl (X = H)", "ωB97M-V": 11.52, "PBE0-D3(BJ)": 11.25, "r²SCAN-D4": 11.12, "B2GP-PLYP-D3(BJ)": 11.43, "CCSD(T)": 11.38}, {"member": "TiF3Cl (X = F)", "note": "It's within the check.", "ωB97M-V": 12.71, "PBE0-D3(BJ)": 12.66, "r²SCAN-D4": 12.56, "B2GP-PLYP-D3(BJ)": 12.66, "CCSD(T)": 12.71}, {"member": "TiClBr3 (X = Br)", "note": "It's within the check.", "ωB97M-V": 10.73, "PBE0-D3(BJ)": 10.41, "r²SCAN-D4": 10.27, "B2GP-PLYP-D3(BJ)": 10.58, "CCSD(T)": 10.69}, {"member": "TiCl(NH2)3 (X = NH2, amido)", "ωB97M-V": 9.71, "PBE0-D3(BJ)": 9.34, "r²SCAN-D4": 9.1, "B2GP-PLYP-D3(BJ)": 9.62, "CCSD(T)": 9.7}, {"member": "TiCl(OH)3 (X = OH, hydroxo)", "ωB97M-V": 11.09, "PBE0-D3(BJ)": 10.84, "r²SCAN-D4": 10.59, "B2GP-PLYP-D3(BJ)": 10.99, "CCSD(T)": 11.07}, {"member": "TiCl(OMe)3 (X = OMe, methoxo)", "ωB97M-V": 10.34, "PBE0-D3(BJ)": 9.85, "r²SCAN-D4": 9.46, "B2GP-PLYP-D3(BJ)": 10.38}], "agreement": {"margin": 0.05, "all methods": {"on_each_member's_sign": {"agree": 6, "disagree": 0}, "on_each_pair's_order": {"agree": 15, "disagree": 0}}, "PBE0-D3(BJ) against ωB97M-V": {"on_each_member's_sign": {"agree": 6, "disagree": 0}, "on_each_pair's_order": {"agree": 15, "disagree": 0}, "mean_difference": -0.292, "mean_absolute_difference_as_percent_of_the_mean_size": 2.6, "mean_absolute_difference_in_changes_between_members_as_percent_of_their_mean_size": 13.8}, "r²SCAN-D4 against ωB97M-V": {"on_each_member's_sign": {"agree": 6, "disagree": 0}, "on_each_pair's_order": {"agree": 15, "disagree": 0}, "mean_difference": -0.5, "mean_absolute_difference_as_percent_of_the_mean_size": 4.5, "mean_absolute_difference_in_changes_between_members_as_percent_of_their_mean_size": 22.9}, "B2GP-PLYP-D3(BJ) against ωB97M-V": {"on_each_member's_sign": {"agree": 6, "disagree": 0}, "on_each_pair's_order": {"agree": 15, "disagree": 0}, "mean_difference": -0.0733, "mean_absolute_difference_as_percent_of_the_mean_size": 0.8, "mean_absolute_difference_in_changes_between_members_as_percent_of_their_mean_size": 5.8}, "CCSD(T) against ωB97M-V": {"on_each_member's_sign": {"agree": 5, "disagree": 0}, "on_each_pair's_order": {"agree": 10, "disagree": 0}, "mean_difference": -0.042, "mean_absolute_difference_as_percent_of_the_mean_size": 0.4, "mean_absolute_difference_in_changes_between_members_as_percent_of_their_mean_size": 4.6}}}, {"quantity": "the adiabatic ionisation energy, in eV", "methods_and_checks": ["Single points in PySCF, in a triple-zeta basis with diffuse functions (quadruple zeta for CCSD(T)), on ωB97X-D3(BJ) structures, with a shared spin–orbit shift and, unless the value is vertical, zero-point energy. A member may never have been made. Each ion has the lowest form that any start reached. Other isomers weren't searched for, and may lie lower. The check that follows covers only the members that are marked as within it. On 23 measured adiabatic ionisation energies of transition metals' compounds (small oxides, carbonyls, Cp compounds and three monofluorides), ωB97M-V is off by a mean of 0.22 eV (2.9%), which passes the limit of 5% that was set beforehand, as do its trends."], "members": [{"member": "TiH3Cl (X = H)", "note": "TiH3Cl⁺ has 1 new H–H contact at a bonding distance (0.77 Å). So this value isn't comparable with an intact ion's.", "ωB97M-V": 7.72, "PBE0-D3(BJ)": 7.66, "r²SCAN-D4": 7.85, "B2GP-PLYP-D3(BJ)": 7.75, "CCSD(T)": 7.87}, {"member": "TiF3Cl (X = F)", "ωB97M-V": 12.06, "PBE0-D3(BJ)": 12.04, "r²SCAN-D4": 12.06, "B2GP-PLYP-D3(BJ)": 12.04, "CCSD(T)": 12.1}, {"member": "TiClBr3 (X = Br)", "ωB97M-V": 10.38, "PBE0-D3(BJ)": 10.24, "r²SCAN-D4": 10.25, "B2GP-PLYP-D3(BJ)": 10.36, "CCSD(T)": 10.45}, {"member": "TiCl(NH2)3 (X = NH2, amido)", "ωB97M-V": 8.69, "PBE0-D3(BJ)": 8.5, "r²SCAN-D4": 8.37, "B2GP-PLYP-D3(BJ)": 8.6, "CCSD(T)": 8.69}, {"member": "TiCl(OH)3 (X = OH, hydroxo)", "ωB97M-V": 10.5, "PBE0-D3(BJ)": 10.34, "r²SCAN-D4": 10.28, "B2GP-PLYP-D3(BJ)": 10.49, "CCSD(T)": 10.59}, {"member": "TiCl(OMe)3 (X = OMe, methoxo)", "ωB97M-V": 9.38, "PBE0-D3(BJ)": 9.22, "r²SCAN-D4": 9.11, "B2GP-PLYP-D3(BJ)": 9.37}], "agreement": {"margin": 0.05, "all methods": {"on_each_member's_sign": {"agree": 6, "disagree": 0}, "on_each_pair's_order": {"agree": 14, "disagree": 0, "too_close_to_tell": 1}}, "PBE0-D3(BJ) against ωB97M-V": {"on_each_member's_sign": {"agree": 6, "disagree": 0}, "on_each_pair's_order": {"agree": 15, "disagree": 0}, "mean_difference": -0.122, "mean_absolute_difference_as_percent_of_the_mean_size": 1.2, "mean_absolute_difference_in_changes_between_members_as_percent_of_their_mean_size": 4.2}, "r²SCAN-D4 against ωB97M-V": {"on_each_member's_sign": {"agree": 6, "disagree": 0}, "on_each_pair's_order": {"agree": 14, "disagree": 0, "too_close_to_tell": 1}, "mean_difference": -0.135, "mean_absolute_difference_as_percent_of_the_mean_size": 1.8, "mean_absolute_difference_in_changes_between_members_as_percent_of_their_mean_size": 11.2}, "B2GP-PLYP-D3(BJ) against ωB97M-V": {"on_each_member's_sign": {"agree": 6, "disagree": 0}, "on_each_pair's_order": {"agree": 15, "disagree": 0}, "mean_difference": -0.02, "mean_absolute_difference_as_percent_of_the_mean_size": 0.3, "mean_absolute_difference_in_changes_between_members_as_percent_of_their_mean_size": 2.3}, "CCSD(T) against ωB97M-V": {"on_each_member's_sign": {"agree": 5, "disagree": 0}, "on_each_pair's_order": {"agree": 10, "disagree": 0}, "mean_difference": 0.07, "mean_absolute_difference_as_percent_of_the_mean_size": 0.7, "mean_absolute_difference_in_changes_between_members_as_percent_of_their_mean_size": 3.3}}}, {"quantity": "the adiabatic electron affinity, in eV", "methods_and_checks": ["Single points in PySCF, in a triple-zeta basis with diffuse functions (quadruple zeta for CCSD(T)), on ωB97X-D3(BJ) structures, with a shared spin–orbit shift and, unless the value is vertical, zero-point energy. A member may never have been made. Each ion has the lowest form that any start reached. Other isomers weren't searched for, and may lie lower. The check that follows covers only the members that are marked as within it. On 36 measured adiabatic electron affinities of transition metals' compounds (mostly oxides and carbonyls, with only two halides), ωB97M-V is off by a mean of 0.20 eV (9.8%), which passes the limit of 12% that was set beforehand, as do its trends."], "members": [{"member": "TiH3Cl (X = H)", "ωB97M-V": 2.11, "PBE0-D3(BJ)": 2.01, "r²SCAN-D4": 1.79, "B2GP-PLYP-D3(BJ)": 1.91, "CCSD(T)": 1.94}, {"member": "TiF3Cl (X = F)", "ωB97M-V": 2.22, "PBE0-D3(BJ)": 2.0, "r²SCAN-D4": 1.58, "B2GP-PLYP-D3(BJ)": 2.03, "CCSD(T)": 2.05}, {"member": "TiClBr3 (X = Br)", "note": "ωB97M-V is 0.46 eV from CCSD(T) for this value, so the main value is unsure. CCSD(T) is unsure, since its triples move it by 0.75 eV for this value.", "ωB97M-V": 3.25, "PBE0-D3(BJ)": 2.94, "r²SCAN-D4": 2.55, "B2GP-PLYP-D3(BJ)": 2.63, "CCSD(T)": 2.79}, {"member": "TiCl(NH2)3 (X = NH2, amido)", "ωB97M-V": 0.97, "PBE0-D3(BJ)": 0.77, "r²SCAN-D4": 0.47, "B2GP-PLYP-D3(BJ)": 0.69, "CCSD(T)": 0.74}, {"member": "TiCl(OH)3 (X = OH, hydroxo)", "ωB97M-V": 1.28, "PBE0-D3(BJ)": 1.08, "r²SCAN-D4": 0.74, "B2GP-PLYP-D3(BJ)": 1.03, "CCSD(T)": 1.07}, {"member": "TiCl(OMe)3 (X = OMe, methoxo)", "ωB97M-V": 1.11, "PBE0-D3(BJ)": 0.9, "r²SCAN-D4": 0.56, "B2GP-PLYP-D3(BJ)": 0.73}], "agreement": {"margin": 0.05, "all methods": {"on_each_member's_sign": {"agree": 6, "disagree": 0}, "on_each_pair's_order": {"agree": 13, "disagree": 1, "too_close_to_tell": 1}}, "PBE0-D3(BJ) against ωB97M-V": {"on_each_member's_sign": {"agree": 6, "disagree": 0}, "on_each_pair's_order": {"agree": 14, "disagree": 0, "too_close_to_tell": 1}, "mean_difference": -0.207, "mean_absolute_difference_as_percent_of_the_mean_size": 11.3, "mean_absolute_difference_in_changes_between_members_as_percent_of_their_mean_size": 7.2}, "r²SCAN-D4 against ωB97M-V": {"on_each_member's_sign": {"agree": 6, "disagree": 0}, "on_each_pair's_order": {"agree": 14, "disagree": 1}, "mean_difference": -0.542, "mean_absolute_difference_as_percent_of_the_mean_size": 29.7, "mean_absolute_difference_in_changes_between_members_as_percent_of_their_mean_size": 15.0}, "B2GP-PLYP-D3(BJ) against ωB97M-V": {"on_each_member's_sign": {"agree": 6, "disagree": 0}, "on_each_pair's_order": {"agree": 14, "disagree": 0, "too_close_to_tell": 1}, "mean_difference": -0.32, "mean_absolute_difference_as_percent_of_the_mean_size": 17.6, "mean_absolute_difference_in_changes_between_members_as_percent_of_their_mean_size": 17.5}, "CCSD(T) against ωB97M-V": {"on_each_member's_sign": {"agree": 5, "disagree": 0}, "on_each_pair's_order": {"agree": 10, "disagree": 0}, "mean_difference": -0.248, "mean_absolute_difference_as_percent_of_the_mean_size": 12.6, "mean_absolute_difference_in_changes_between_members_as_percent_of_their_mean_size": 11.6}}}, {"quantity": "the peak of the total cross section for ionisation by electrons, in Å²", "methods_and_checks": ["The binary-encounter-Bethe (BEB) model, on PySCF's Hartree–Fock orbitals with its threshold moved to DFT's ionisation energy, or on G₀W₀'s levels from ωB97X-D3(BJ). Both have core potentials beyond Ne. On 1 measured peak cross section of a transition metal's compound, BEB on Hartree–Fock's levels is off by 0.30 Å² (2.0%), but that is too few to judge."], "members": [{"member": "TiH3Cl (X = H)", "BEB on Hartree–Fock's levels": 7.99, "BEB on G₀W₀'s levels": 8.48}, {"member": "TiF3Cl (X = F)", "BEB on Hartree–Fock's levels": 8.16, "BEB on G₀W₀'s levels": 9.59}, {"member": "TiClBr3 (X = Br)", "BEB on Hartree–Fock's levels": 16.8, "BEB on G₀W₀'s levels": 19.1}, {"member": "TiCl(NH2)3 (X = NH2, amido)", "BEB on Hartree–Fock's levels": 14.1, "BEB on G₀W₀'s levels": 16.3}, {"member": "TiCl(OH)3 (X = OH, hydroxo)", "BEB on Hartree–Fock's levels": 11.3, "BEB on G₀W₀'s levels": 13.1}, {"member": "TiCl(OMe)3 (X = OMe, methoxo)", "BEB on Hartree–Fock's levels": 18.7, "BEB on G₀W₀'s levels": 21.5}], "agreement": {"BEB on G₀W₀'s levels against BEB on Hartree–Fock's levels": {"on_each_member's_sign": {"agree": 6, "disagree": 0}, "on_each_pair's_order": {"agree": 15, "disagree": 0}, "mean_difference": 1.84, "mean_absolute_difference_as_percent_of_the_mean_size": 14.3, "mean_absolute_difference_in_changes_between_members_as_percent_of_their_mean_size": 17.7}}}, {"quantity": "the mean static electronic polarisability, in Å³", "methods_and_checks": ["ωB97M-V without its VV10 term, in PySCF, with all electrons in x2c-TZVPPall and diffuse functions. The polarisability is the electronic part alone, from the dipole in small static fields. The check that follows covers only the members that are marked as within it. On 16 measured polarisabilities (of hydrides, halides, three metallocenes and OsO4), ωB97M-V is off by a mean of 0.31 Å³ (3.6%), which passes the limit of 6% that was set beforehand, as do its trends."], "members": [{"member": "TiH3Cl (X = H)", "ωB97M-V": 8.55}, {"member": "TiF3Cl (X = F)", "ωB97M-V": 7.1}, {"member": "TiClBr3 (X = Br)", "ωB97M-V": 17.4}, {"member": "TiCl(NH2)3 (X = NH2, amido)", "ωB97M-V": 12.1}, {"member": "TiCl(OH)3 (X = OH, hydroxo)", "ωB97M-V": 9.49}, {"member": "TiCl(OMe)3 (X = OMe, methoxo)", "ωB97M-V": 15.8}]}]}